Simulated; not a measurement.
{"formula": "RaY2F8", "space_group": "C2/m", "property": "refractive index and optical absorption", "method": {"name": "r²SCAN by independent particles, moved to HSE06's gap, without excitons, local fields, phonons or spin–orbit coupling", "program": "dft", "known_error": "In our tests on 54 crystals with direct gaps over 1.2 eV, it missed the refractive index measured below the gap by 3% on average, while Abbe numbers were about a quarter too high, and absorption near the edge was often only half the measured."}, "notes": ["The onsets rest on HSE06's gap, which is too narrow in such halides, and leave out excitons, which lower a real edge and so take back part of that error. In our tests on five, that gap lay from 1.5 eV under the measured edge of absorption to 0.3 above it.", "The remaining notes are on the crystal's structure and ground state.", "Nearly all the compounds of Ra from which the hull is built are copies of like elements' compounds, so a missing competing phase is likelier than usual.", "The gap of a halide in r²SCAN is typically 25 to 35% too narrow, by our tests."], "values": {"refractive_index_at_long_wavelengths": 1.55, "electronic_permittivity": 2.4, "refractive_index_at_589_nm": 1.56, "refractive_index_at_589_nm_by_polarisation": {"at 39° from c": 1.55, "at 31° from a": 1.56, "along b": 1.57}, "birefringence_at_long_wavelengths": 0.015, "birefringence_at_589_nm": 0.016, "abbe_number": 100, "onset_of_direct_absorption_at_1_per_μm_eV": 9.57, "onset_above_band_gap_eV": 0.21, "onset_of_direct_absorption_at_10_per_μm_eV": 10.43, "direct_absorption_at_589_nm_per_μm": 0, "efficiency_of_an_ideal_solar_cell_0.5_μm_thick_by_direct_absorption_percent": 0.0}, "structure": {"cell": {"a": 7.016, "b": 10.639, "c": 4.308, "beta": 98.88}, "sites": [["Ra", "2a", 0, 0, 0], ["Y", "4h", 0, 0.3248, 0.5], ["F", "4g", 0, 0.2641, 0], ["F", "4i", 0.3967, 0, 0.2294], ["F", "8j", 0.1869, 0.1422, 0.5582]], "relaxed_in": "r²SCAN", "starting_structure": "a guess, made by putting other elements into another crystal's structure, with its cell estimated from like compounds, by learned potentials and a fit to DFT's volumes"}, "ground_state": {"method": "r²SCAN", "program": "dft", "energy_above_hull_meV_per_atom": 0, "magnetic_order": "none"}, "notes_on_the_results": {"notes": ["Every transition is moved up by 1.44 eV, which makes the least direct gap 9.46 eV, as in HSE06. The band gap in HSE06 is 9.37 eV, and without phonons nothing is absorbed between the two.", "The transition across r²SCAN's least direct gap, at Γ, is weak: its Kane energy 2|p|²/m is 0.88 eV, as a mean over polarisations. The first transition at that point whose mean Kane energy is 1 eV or more lies 0.16 eV higher.", "Some polarisation reaches 1 per μm at 9.48 eV, and at 10.22 eV all of them do, a spread of 0.74 eV. The first polarisation lies at 31° from c and the last at 32° from a, 82° apart.", "Up to 16 eV, the mean ε₂, smoothed by 0.1 eV, has a peak of 4.7 at 12.4 eV."]}, "run_times": {"this_property": ["HSE06 single point with band energies (11 atoms, 36 k-points, bands at 5 k-points): 32 s on 16 vCPUs (Intel Xeon).", "r²SCAN single point with independent-particle optics, 2 runs (11 atoms, 120 k-points): 23 s (1 k-point for the optics, 43 empty bands) and 13 min (57 empty bands, k·p interpolation between the k-points) on 4 vCPUs (Intel Xeon).", "Together these used 62 vCPU-minutes."]}}